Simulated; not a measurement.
{"formula": "Mg2Mn3O8", "space_group": "C2/m", "property": "magnetic ordering temperature, exchange couplings and magnons", "method": {"name": "r²SCAN+U (U = 1.7 eV on Mn) fit to collinear orders' energies, with a classical Monte Carlo", "program": "The DFT code and UppASD 6.0.2", "known_error": "On oxides and fluorides with a U it was mostly too low, and came within a quarter of the measured ordering temperature for 7 of 9 in our first test but only 1 of 11 in a second, where it gave 0.1 to 2 times the measured one, and it was far too high for a ferromagnetic iodide."}, "notes": ["The couplings are from the energies of collinear orders, with the relaxed crystal held. 26 runs were made, in cells of up to 26 atoms. The k-meshes have 32 to 72 points.", "The Curie–Weiss temperature is much rougher than an ordering temperature, and can have the wrong sign where couplings compete.", "A coupling's neighbours are the number of such pairs that an atom of its first site has, on average.", "With the same couplings, quantum spins S would have mean-field and Curie–Weiss temperatures (S + 1)/S times as large as these classical ones.", "With a U the couplings and magnons may still be too strong. Classical spins order too low, which can hide that in the temperature.", "An element's sites are numbered as they come in the structure.", "The remaining notes are on the crystal's structure and ground state.", "In our tests on oxides, the gap in r²SCAN with a U missed measured ones by 0.5 eV on average, and was about as often too wide as too narrow.", "r²SCAN+U can choose the wrong magnetic order, or give one to a crystal that really has none."], "caution": "Some of these results are doubtful; see the notes after them.", "structure": {"cell": {"a": 10.092, "b": 5.678, "c": 4.829, "beta": 107.95}, "sites": [["Mg", "4i", 0.279, 0, 0.8577], ["Mn", "2a", 0, 0, 0], ["Mn", "4h", 0, 0.2604, 0.5], ["O", "4i", 0.1036, 0, 0.4016], ["O", "4i", 0.3932, 0, 0.5777], ["O", "8j", 0.1133, 0.2268, 0.8921]], "relaxed_in": "r²SCAN+U (U = 1.7 eV on Mn)", "starting_structure": "a calculated one from the Materials Project"}, "values": {"neel_temperature_K": 28, "mean_field_temperature_K": 77, "curie_weiss_temperature_K": 51, "model_keeps_the_order": true, "magnon_bandwidth_meV": 21, "fastest_magnon_speed_km_per_s": 1.3, "mean_spins_with_what_they_induce_μB": {"Mn1": 3.0, "Mn2": 3.0}, "chief_couplings": [{"pair": "Mn2–Mn2", "distance_Å": 2.72, "neighbours": 1, "spins": "opposed", "J_meV": -3.8}, {"pair": "Mn2–Mn2", "distance_Å": 2.96, "neighbours": 1, "spins": "parallel", "J_meV": 8.4}, {"pair": "Mn2–Mn2", "distance_Å": 4.83, "neighbours": 2, "spins": "parallel", "J_meV": -0.08}, {"pair": "Mn2–Mn2", "distance_Å": 5.05, "neighbours": 2, "spins": "half opposed", "J_meV": -0.05}, {"pair": "Mn2–Mn2", "distance_Å": 5.54, "neighbours": 2, "spins": "opposed", "J_meV": -0.7}, {"pair": "Mn2–Mn2", "distance_Å": 5.66, "neighbours": 2, "spins": "parallel", "J_meV": -0.43}, {"pair": "Mn2–Mn2", "distance_Å": 5.68, "neighbours": 2, "spins": "opposed", "J_meV": -1.4}, {"pair": "Mn2–Mn2", "distance_Å": 5.79, "neighbours": 4, "spins": "half opposed", "J_meV": 0.1}, {"pair": "Mn2–Mn2", "distance_Å": 5.81, "neighbours": 2, "spins": "half opposed", "J_meV": 0.27}, {"pair": "Mn1–Mn2", "distance_Å": 2.83, "neighbours": 4, "spins": "parallel", "J_meV": 3.8}, {"pair": "Mn1–Mn2", "distance_Å": 4.84, "neighbours": 4, "spins": "opposed", "J_meV": 0.8}, {"pair": "Mn1–Mn2", "distance_Å": 5.06, "neighbours": 4, "spins": "half opposed", "J_meV": -0.28}, {"pair": "Mn1–Mn2", "distance_Å": 6.38, "neighbours": 4, "spins": "half opposed", "J_meV": 0.02}, {"pair": "Mn1–Mn1", "distance_Å": 4.83, "neighbours": 2, "spins": "parallel", "J_meV": 2.0}, {"pair": "Mn1–Mn1", "distance_Å": 5.68, "neighbours": 2, "spins": "opposed", "J_meV": -0.15}, {"pair": "Mn1–Mn1", "distance_Å": 5.79, "neighbours": 4, "spins": "half opposed", "J_meV": 0.22}]}, "ground_state": {"method": "r²SCAN+U", "program": "dft", "energy_above_hull_meV_per_atom": 6, "magnetic_order": "antiferromagnetic"}, "notes_on_the_results": {"notes": ["They are fitted to E = −Σ J e·e over pairs of unit vectors, so a positive J favours parallel spins. There are 16 couplings, out to 6.4 Å, which take in those of longer bonds. The fit misses the energies by 0.02 meV per spin, where those energies span 16 meV per spin.", "All of one atom's couplings add up to: Mn1 +16.2, Mn2 +21.4 meV. In such a sum each counts as positive where it favours this order. In the model, parallel spins lie 3.3 meV per spin above this order, with the structure held.", "This order isn't quite stable in the model, but cooling it in UppASD finds nothing that is lower by a thousandth of its energy.", "In one direction its order has next to no stiffness, since its layers or chains are hardly coupled or since couplings cancel, and a lone layer or chain of such spins never quite orders. So the Monte Carlo's figure is only an estimate: the temperature at which the order spreads across the finite sample that was simulated, or across one of its layers. Whether and where the real crystal orders would depend on its anisotropy and on quantum fluctuations, which are left out.", "The magnons are from linear spin-wave theory without anisotropy. The long waves' speed in the slowest direction couldn't be settled.", "The remaining notes are on the crystal's structure and ground state.", "The crystal lies 6 meV per atom above another structure of this formula, one built by analogy with a form of Ca₂Pt₃O₈, in space group R-3m."]}, "run_times": {"this_property": ["r²SCAN+U single point, 12 runs (26 atoms, spin-polarised): from 7 s to 15 s (both of those: 32 k-points) on 16 vCPUs (AMD EPYC), summing to 2.1 min.", "r²SCAN+U single point, 14 runs (spin-polarised): from 13 s (13 atoms, 72 k-points) to 39 s (26 atoms, 32 k-points) on 4 vCPUs (AMD EPYC), summing to 5.6 min.", "UppASD, classical Heisenberg Monte Carlo temperature scan with the model's ground state and spin waves (6 spins and 76 couplings per cell, supercells of some thousands of spins): 56 s on 16 vCPUs (AMD EPYC).", "Together these used 71 vCPU-minutes."]}}